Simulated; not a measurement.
{"formula": "C6H12O2", "space_group": "P-1", "property": "point defect", "of": {"defect": "H vacancy", "site": ["H", "2i", 0.1287, 0.2196, 0.2031]}, "method": {"name": "HSE06 supercell at one k-point, with the atoms held where r²SCAN+rVV10 left them after a search in PBEsol, and corrected for its size", "program": "VASP 6.6.1, with our DFT code for the band gap and the permittivities, and pydefect 0.10.1 for the correction"}, "notes": ["The remaining notes are on the crystal's structure and ground state.", "In a crystal of molecules, the gap in r²SCAN+rVV10 was typically 35 to 45% narrower than by G₀W₀ in our tests."], "caution": "Some of these results are doubtful; see the notes after them.", "structure": {"cell": {"a": 4.697, "b": 7.407, "c": 9.674, "alpha": 100.47, "beta": 95.2, "gamma": 98.62}, "sites": [["C", "2i", 0.0385, 0.3184, 0.1473], ["C", "2i", 0.0726, 0.5388, 0.7459], ["C", "2i", 0.1604, 0.5754, 0.3672], ["C", "2i", 0.2009, 0.7831, 0.9696], ["C", "2i", 0.2587, 0.064, 0.6949], ["C", "2i", 0.4275, 0.1916, 0.617], ["H", "2i", 0.0715, 0.6615, 0.451], ["H", "2i", 0.1267, 0.8893, 0.0451], ["H", "2i", 0.0375, 0.0189, 0.6427], ["H", "2i", 0.1287, 0.2196, 0.2031], ["H", "2i", 0.1777, 0.4454, 0.8015], ["H", "2i", 0.2404, 0.61, 0.6933], ["H", "2i", 0.2183, 0.3886, 0.1014], ["H", "2i", 0.2626, 0.1288, 0.8057], ["H", "2i", 0.2816, 0.686, 0.0297], ["H", "2i", 0.2912, 0.487, 0.4146], ["H", "2i", 0.3842, 0.8516, 0.9255], ["H", "2i", 0.3632, 0.9411, 0.6905], ["O", "2i", 0.3467, 0.6984, 0.2997], ["O", "2i", 0.3732, 0.1954, 0.4923]], "relaxed_in": "r²SCAN+rVV10", "starting_structure": "a measured one from the Crystallography Open Database"}, "values": {"host_band_gap_eV": 7.12, "stable_charges": [1, 0, -1], "transition_levels": [{"charges": "+1/0", "above_valence_band_eV": 1.8, "below_conduction_band_eV": 5.32}, {"charges": "0/-1", "above_valence_band_eV": 6.51, "below_conduction_band_eV": 0.61}]}, "ground_state": {"method": "r²SCAN+rVV10", "program": "our DFT code", "energy_above_hull_meV_per_atom": 97, "magnetic_order": "none"}, "notes_on_the_results": {"notes": ["Charges from +3 to −1 were calculated, in a supercell of 120 atoms whose images lie 9.3 Å apart. There, at one mean-value k-point, away from Γ, VASP relaxed ten defect structures with PBEsol, and then, with r²SCAN+rVV10, the best at each charge that the defect held. A relaxation stops, often at its first step in the second functional, once it is predicted to gain under 4 meV more in the first or 8 meV in the second, and that gain is counted. One that runs out of steps may have up to 50 meV left. The size correction (after Kumagai and Oba) uses a static permittivity of 2.5 to 2.9 by axis. Of three sites it is on the one that is lowest at a charge of +1, by 0.35 and 0.93 eV in PBEsol. Its other charges were started only there, and on another site its levels may differ. Of the twelve sites that H has, only three were calculated.", "VASP then ran HSE06 on three of the defect's structures and on the perfect cell, with the atoms held. Those are the states that were stable in r²SCAN or might become so, and the hybrid hasn't tested any other charge. The valence-band top is the perfect cell's highest level, moved by r²SCAN's step from its k-point to the true top, and the gap of 7.1 eV is HSE06's by our DFT code.", "As the Fermi level rises through the gap, the defect's charge goes from +1 to 0, then −1. (+1/0) lies 1.80 eV above the valence-band top and 5.32 eV below the conduction-band bottom. (0/−1) lies 6.51 eV above the valence-band top and 0.61 eV below the conduction-band bottom.", "Counting from the valence-band top, the study from r²SCAN+rVV10's energies, in the same gap, has (+1/0) at 1.69 eV; (0/−1) at 6.41 eV.", "At a charge of +1, its nearest C (at first 1.10 Å away) moves about 0.6 Å outwards. At a charge of 0, with one unpaired electron and 74% of the atoms' spin on one C, its nearest C (at first 1.10 Å away) moves about 0.2 Å outwards. At a charge of −1, its nearest C (at first 1.10 Å away) moves by under 0.05 Å on average.", "In the study in r²SCAN, the last electron at a charge of −1 is bound hardly more deeply, if at all, than one that traps itself in the perfect crystal, which gains 0.90 eV with its self-interaction avoided. So it may belong or pass to the host, and that charge may not be stable. HSE06 often makes so wide a gap too narrow, by a few tenths of an eV or, in the widest, by over 2 eV, so levels may lie further from one edge or both than is given, and one just inside the true gap may be missed.", "The remaining notes are on the crystal's structure and ground state.", "Its volume ends 8% smaller than in the measured structure from which it began. The calculation leaves out thermal and zero-point expansion.", "Another structure of this formula, a measured one (COD 4502413) in space group P2_1/c, made of separate C₆H₁₂O₂ molecules whose atoms are bonded differently, lies 6 meV per atom below the crystal."], "on_the_method": {"known_error": "This sort of defect wasn't checked systematically, but donors' levels deeper than 0.1 eV were 0.3 eV from measured ones on average, and anion vacancies' 0.5 eV."}}, "run_times": {"this_property": ["Our DFT code, r²SCAN single point, 2 runs (40 atoms): 5 s (30 k-points) and 6 s (140 k-points) on 16 vCPUs (AMD EPYC).", "Our DFT code, r²SCAN single point with band energies, 3 runs (40 atoms): from 8 s (30 k-points, bands at 138 k-points) to 11 s (72 k-points, bands at 4 k-points) on 16 vCPUs, summing to 27 s.", "Our DFT code, HSE06 single point with band energies (40 atoms, 20 k-points, bands at 4 k-points): 3.4 min on 16 vCPUs (Intel Xeon).", "Our DFT code, r²SCAN DFPT Γ-point phonons, permittivity and Born charges with their ground state (40 atoms, 30 k-points, further k-points of its own for the field's response): 73 s on 16 vCPUs (Intel Xeon).", "pydefect, finite-size charge corrections, 11 runs: 2 s each on 4 vCPUs (Intel Xeon), summing to 22 s.", "Its runs, timed or not, include those on the perfect crystal, and the semilocal search for the defect's structures."]}}